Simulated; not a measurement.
{"formula": "ZrRh4Zn2Si", "space_group": "P4/mmm", "property": "relaxed structure and formation energy", "method": {"name": "r²SCAN", "program": "dft", "known_error": "On alloys and other crystals with few anions or none in our tests, it missed measured formation enthalpies by 0.05 eV per atom and volumes by 1.5% on average. Its competing phases and elements may have used one too. Put on one zero, their energies agreed within 0.13 meV per atom in nine of ten, but about one magnetic run in fifty ended in another state."}, "notes": ["A learned potential took the relaxation's first steps, and DFT finished it. No distortion of lower symmetry was looked for, except any that an order of spins or orbitals brings, so the crystal may be unstable against one.", "The hull is built from a list of measured and predicted phases of these elements, in the same method. Most of those were relaxed by a learned potential and then loosely by DFT, which in a few left the potential's cell as it was.", "In our tests the cohesive energies of 22 transition metals missed by 0.4 eV per atom on average, and a compound carries its elements' errors in proportion.", "The states at the Fermi level are averaged over about 0.1 eV.", "A label such as Zn1 counts that element's sites, in the structure's order.", "Our list of phases has no other structure of this formula, so none was compared."], "values": {"formation_energy_eV_per_atom": -0.81, "energy_above_hull_meV_per_atom": 0, "cohesive_energy_eV_per_atom": 5.19, "band_gap_eV": 0.0, "states_at_fermi_level_per_eV_per_atom": 0.19, "unenhanced_sommerfeld_coefficient_mJ_per_K2_per_mol_of_atoms": 0.46, "density_g_per_cm3": 9.79, "volume_Å3_per_atom": 14.03, "magnetic_order": "none", "dimensions_of_bonding": 3, "is_polar": false, "nearest_neighbours_Å": {"Rh–Si": 2.55, "Rh–Zn": 2.55, "Zr–Rh": 2.73}, "neighbours": {"Zr": "8 Rh at 2.73 Å and 6 Zn (4 at 2.96 and 2 at 3.21 Å)", "Rh": "4 Zn (2 at 2.55 and 2 at 2.73 Å), 2 Si at 2.55 Å, 2 Zr at 2.73 Å and 5 Rh (1 at 2.91 and 4 at 2.96 Å)", "Zn1": "8 Rh at 2.55 Å, 4 Si at 2.96 Å and 2 Zr at 3.21 Å", "Zn2": "8 Rh at 2.73 Å and 4 Zr at 2.96 Å", "Si": "8 Rh at 2.55 Å and 4 Zn at 2.96 Å"}, "lowest_mixture_of_other_formulas": [{"formula": "Rh3Zn2Si", "space_group": "Cmmm", "share_of_atoms": 0.477, "formation_energy_eV_per_atom": -0.696, "structure_is_from": "Alexandria"}, {"formula": "ZrRh2Zn", "space_group": "Fm-3m", "share_of_atoms": 0.364, "formation_energy_eV_per_atom": -0.848, "structure_is_from": "the Materials Project"}, {"formula": "Zr3Rh7Si4", "space_group": "C2/m", "share_of_atoms": 0.159, "formation_energy_eV_per_atom": -1.056, "structure_is_from": "Alexandria"}], "energy_above_that_mixture_meV_per_atom": -1}, "structure": {"cell": {"a": 4.18, "c": 6.424}, "sites": [["Zr", "1a", 0, 0, 0], ["Rh", "4i", 0, 0.5, 0.2736], ["Zn", "1b", 0, 0, 0.5], ["Zn", "1c", 0.5, 0.5, 0], ["Si", "1d", 0.5, 0.5, 0.5]], "relaxed_in": "r²SCAN", "before_relaxation": {"source": "a calculated one from the Open Quantum Materials Database", "space_group": "P4/mmm", "cell": {"a": 4.226, "c": 6.483}, "sites": [["Zr", "1a", 0, 0, 0], ["Rh", "4i", 0, 0.5, 0.2733], ["Zn", "1b", 0, 0, 0.5], ["Zn", "1c", 0.5, 0.5, 0], ["Si", "1d", 0.5, 0.5, 0.5]]}}, "notes_on_the_results": {"notes": ["The formation energy is relative to ω-Zr (lower in r²SCAN than its usual form), fcc Rh, hcp Zn and diamond Si.", "No lower state came from starting with parallel spins.", "Its electrons could fill whole bands, but these overlap the next by at least 1.32 eV."]}, "run_times": {"relaxation_and_ground_state": ["The learned potential PET-MAD, first guess at the structure, which DFT may not use (8 atoms): 9 s on 4 vCPUs (Intel Xeon).", "r²SCAN single point, 5 runs (8 atoms): from 7 s (294 k-points, light settings) to 15 s (810 k-points) on 4 vCPUs (AMD EPYC), summing to 59 s.", "r²SCAN relaxation (8 atoms, 384 k-points, 5 steps): 18 s on 4 vCPUs (AMD EPYC).", "r²SCAN single point with band energies (8 atoms, 384 k-points, bands at 186 k-points): 15 s on 4 vCPUs (AMD EPYC).", "Together these used 6.7 vCPU-minutes."]}}